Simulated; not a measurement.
{"formula": "Cu2NiAlS4", "space_group": "C2", "property": "relaxed structure and formation energy", "method": {"name": "r²SCAN", "program": "dft", "known_error": "On magnetic metals in our tests, it missed measured formation enthalpies by 0.08 eV per atom and volumes by 2% on average. Its competing phases and elements may have used any of our builds. Put on one zero, their energies agreed within 0.13 meV per atom in nine of ten, but about one magnetic run in fifty ended in another state."}, "notes": ["A learned potential took the relaxation's first steps, and DFT finished it. No distortion of lower symmetry was looked for, except any that an order of spins or orbitals brings, so the crystal may be unstable against one.", "The hull is built from a list of measured and predicted phases of these elements, in the same method. Most of those were relaxed by a learned potential and then loosely by DFT, which in a few left the potential's cell as it was.", "In our tests the cohesive energies of 22 transition metals missed by 0.4 eV per atom on average, and a compound carries its elements' errors in proportion.", "The states at the Fermi level are averaged over about 0.1 eV.", "A label such as Cu1 counts that element's sites, in the structure's order.", "Our list of phases has no other structure of this formula, so none was compared.", "Without a U, r²SCAN can turn an insulating sulfide or selenide with moments into a metal, as r²SCAN did GaV₄S₈ in our tests, though most such metals had no gap in HSE06 either.", "r²SCAN can give a metal moments that are too large, or that the real one lacks, and can choose the wrong order."], "values": {"formation_energy_eV_per_atom": -0.652, "energy_above_hull_meV_per_atom": 32, "cohesive_energy_eV_per_atom": 4.13, "band_gap_eV": 0.0, "states_at_fermi_level_per_eV_per_atom": 0.4, "unenhanced_sommerfeld_coefficient_mJ_per_K2_per_mol_of_atoms": 0.94, "density_g_per_cm3": 3.97, "volume_Å3_per_atom": 17.83, "magnetic_order": "antiferromagnetic", "kind_of_order_is_decided_in_this_method": true, "net_moment_μB_per_formula_unit": 0.0, "dimensions_of_bonding": 3, "is_polar": true, "nearest_neighbours_Å": {"Ni–S": 2.23, "Al–S": 2.26, "Cu–S": 2.27}, "neighbours": {"Cu1 and Cu2": "4 S at 2.27 to 2.28 Å [CuS₄ tetrahedron]", "Ni": "4 S (2 at 2.23 and 2 at 2.25 Å) [NiS₄ tetrahedron, angles 103 to 116°]", "Al1 and Al2": "4 S at 2.26 to 2.27 Å [AlS₄ tetrahedron]", "S1, S2, S3 and S4": "1 Ni at 2.23 to 2.25 Å, 2 Cu at 2.27 to 2.28 Å and 1 Al at 2.26 to 2.27 Å"}, "shortest_distances_of_other_pairs_Å": {"Cu–Ni": 3.61, "Cu–Al": 3.64, "Ni–Al": 3.65, "Cu–Cu": 3.67}, "lowest_mixture_of_other_formulas": [{"formula": "Cu3AlS4", "space_group": "Amm2", "share_of_atoms": 0.5, "formation_energy_eV_per_atom": -0.639, "structure_is_from": "our own calculations"}, {"formula": "NiS", "space_group": "P6_3/mmc", "share_of_atoms": 0.25, "formation_energy_eV_per_atom": -0.486}, {"formula": "CuAlS2", "space_group": "I-42d", "share_of_atoms": 0.25, "formation_energy_eV_per_atom": -0.971, "structure_is_from": "the Materials Project"}], "energy_above_that_mixture_meV_per_atom": 32}, "structure": {"cell": {"a": 11.707, "b": 5.223, "c": 10.432, "beta": 116.58}, "sites": [["Cu", "4c", 0.2484, 0, 0.1255], ["Cu", "4c", 0.2481, 0.4986, 0.3757], ["Ni", "4c", 0.0114, 0.9983, 0.7551], ["Al", "2a", 0, 0.5113, 0], ["Al", "2b", 0, 0.4869, 0.5], ["S", "4c", 0.1216, 0.2375, 0.4311], ["S", "4c", 0.1218, 0.7593, 0.1918], ["S", "4c", 0.1245, 0.257, 0.9394], ["S", "4c", 0.1253, 0.7439, 0.6835]], "relaxed_in": "r²SCAN", "before_relaxation": {"source": "a calculated one from the Alexandria database", "space_group": "I-42m", "cell": {"a": 5.216, "c": 10.554}, "sites": [["Cu", "4d", 0, 0.5, 0.25], ["Ni", "2a", 0, 0, 0], ["Al", "2b", 0, 0, 0.5], ["S", "8i", 0.2447, 0.2447, 0.1228]]}}, "notes_on_the_results": {"notes": ["The crystal's relaxation began in space group I-42m with 8 atoms in the primitive cell, and didn't keep that symmetry.", "Through its 4 S, each Cu shares corners with 4 Cu (Cu–S–Cu 107 to 109°), 4 Ni and 4 Al. Through its 4 S, Ni shares corners with 8 Cu and 4 Al. Through its 4 S, each Al shares corners with 8 Cu and 4 Ni.", "The formation energy is relative to fcc Cu, ferromagnetic fcc Ni, fcc Al and orthorhombic S₈."]}, "run_times": {"relaxation_and_ground_state": ["The learned potential PET-OMat, first guess at the structure, which DFT may not use (8 atoms): 11 s on 4 vCPUs (AMD EPYC).", "r²SCAN single point, 8 runs: from 10 s (8 atoms, 245 k-points, spin-polarised, light settings) to 25 s (8 atoms, 600 k-points, spin-polarised) on 4 vCPUs (AMD EPYC), summing to 2.2 min.", "r²SCAN single point, 10 runs (spin-polarised): from 11 s (16 atoms, 128 k-points, light settings) to 2.6 min (32 atoms, 256 k-points) on 16 vCPUs (AMD EPYC), summing to 12 min.", "r²SCAN relaxation, 6 runs (spin-polarised): from 14 s (8 atoms, 245 k-points, 5 steps) to 3.1 min (32 atoms, 80 k-points, 6 steps) on 16 vCPUs (AMD EPYC), summing to 8.7 min.", "r²SCAN single point, 2 runs (8 atoms, 75 k-points, spin-polarised, light settings): 14 to 19 s each on 4 vCPUs (AMD EPYC).", "r²SCAN single point with band energies (32 atoms, 256 k-points, bands at 132 k-points, spin-polarised): 3.9 min on 16 vCPUs (AMD EPYC).", "Together these used 6.8 vCPU-hours."]}}